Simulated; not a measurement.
{"formula": "K3Cu2FeCl9", "space_group": "C2/m", "property": "magnetic ground state among collinear orders", "method": {"name": "r²SCAN+U (U = 3 eV on Cu and 2.5 eV on Fe)", "program": "dft", "known_error": "On oxides and halides with a U in our tests, it told rightly whether a magnet has a net moment or is an antiferromagnet in 158 of 184, missed measured ordered moments by 0.3 μB on average, and gave an order to 10 of 11 that really have none. Its competing phases and elements may have used any of our builds. Put on one zero, their energies agreed within 0.13 meV per atom in nine of ten, but about one magnetic run in fifty ended in another state."}, "notes": ["The moments are spins alone, and a site's is that within a sphere whose radius is about 0.4 of its atom's shortest bond.", "A label such as Cl2 counts that element's sites, in the structure's order."], "caution": "Some of these results are doubtful; see the notes after them.", "structure": {"cell": {"a": 12.375, "b": 6.732, "c": 8.507, "beta": 94.28}, "sites": [["K", "2a", 0, 0, 0], ["K", "4i", 0.3333, 0, 0.6792], ["Cu", "4i", 0.3406, 0, 0.1505], ["Fe", "2c", 0, 0, 0.5], ["Cl", "2b", 0, 0.5, 0], ["Cl", "4e", 0.25, 0.25, 0], ["Cl", "4i", 0.1396, 0, 0.3273], ["Cl", "8j", 0.0982, 0.2533, 0.6542]], "relaxed_in": "r²SCAN+U (U = 3 eV on Cu and 2.5 eV on Fe)", "starting_structure": "a calculated one from the Alexandria database"}, "values": {"magnetic_order": "antiferromagnetic", "kind_of_order_is_decided_in_this_method": false, "net_moment_μB_per_formula_unit": 0.0, "site_moments_μB": {"Cu": [0.27, -0.27], "Fe": [3.99, -3.99], "Cl2": [0.08, -0.08], "Cl4": [0.06, -0.06], "Cl3": [0.09, -0.09]}, "list_of_orders": [{"order": "parallel spins with the moments on Cu reversed", "energy_meV_per_magnetic_atom": -128}, {"order": "the ground state's order (spins opposed in 2/3 of the Fe–Fe pairs at 6.89 Å and all at 8.49 Å)", "energy_meV_per_magnetic_atom": -72}, {"order": "spins opposed in 2/3 of the Fe–Fe pairs at 6.89 Å and none at 8.49 Å", "energy_meV_per_magnetic_atom": -32}, {"order": "parallel spins", "energy_meV_per_magnetic_atom": 0}]}, "ground_state": {"method": "r²SCAN+U", "program": "dft", "energy_above_hull_meV_per_atom": 37}, "notes_on_the_results": {"notes": ["By their coarse meshes of k-points, the list's energies can be several meV off.", "The crystal's relaxation began in space group P-3m1 with 15 atoms in the primitive cell, and didn't keep that symmetry.", "The magnetic order is undecided, since the states that were compared may fill their orbitals differently. The values are for the one that ends lowest. Spins are parallel out to 6.73 Å, and opposed in all of the Fe–Fe pairs at 7.04 Å and in all at 8.51 Å. The pairs that Cl bridges at over 140° are Cu–Cl–Cu at 4.70 Å (180°) and 4.86 Å (180°), 1/3 opposed; and Cu–Cl–Fe at 4.82 Å (166°) and 5.34 Å (171°), 2/3 opposed. With its spins parallel, the net moment is 4.00 μB per formula unit, which counts the spin outside the spheres too.", "This is the lowest state found from ten collinear starts. The list's distances and energies, per Fe, are from rougher runs with fewer k-points, on the structure relaxed from parallel spins. With the full k-points, and relaxed only where that promised a gain, this state lies 30 meV per Fe below parallel spins. The list leaves out further states, from +19.5 up.", "This order drops a symmetry axis through the Fe ions, whose partly filled d level can then take a filling of its orbitals that parallel spins may have missed. So its difference from parallel spins may not be a coupling of the spins, and the order is in doubt.", "The electrons with a U may settle in several states, and this is the lowest that a search found in this cell.", "The crystal comes out as a metal with its U, which suits insulators: a U favours moments, and an order of charges or orbitals that would open a gap can be missed."]}}